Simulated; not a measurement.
{"formula": "K3Ni2F7", "space_group": "I4/mmm", "property": "lattice thermal conductivity", "of": {"temperature_K": 300}, "method": {"name": "the phonons' Boltzmann equation with three-phonon, four-phonon and isotope scattering but none by spins, and wave-like tunnelling between branches, on forces from r²SCAN+U", "program": "The DFT code, phono3py 4.13 and FourPhonon 1.3, with our own scripts for the force constants", "known_error": "In our test of r²SCAN near 300 K on 7 crystals with such strongly damped phonons, it was typically a factor of 1.4 from the measured value, and mostly too low. None of those was a metal or a magnet, or held hydrogen."}, "notes": ["The crystal is taken as perfectly ordered, and any mixing of its elements on one kind of site, as in a solid solution, would usually lower the conductivity, and greatly if their masses differ widely.", "The conductivity is a mean over directions, for the perfect lattice as it is at 0 K, whether or not that survives to this temperature.", "The force constants were fitted to the forces in 40 randomly displaced supercells, with Born charges found by perturbation theory with PBEsol+U, on the crystal as relaxed in that, with a U of 6.2 eV on Ni.", "The strongest bonds set the cubic forces' share, which says little of a loosely held atom.", "The carriers' medians are weighted by the heat that each mode carries, and that of the free path needn't be the product of the other two. These medians follow whichever modes still carry the heat, so more scattering can raise them.", "The carriers' speed along a direction is only its part that way, and the figures that name no direction are of the mean.", "Branches are counted from the lowest at each wavevector.", "The phonons' mesh has 726 wavevectors, and a listed mode's share of the heat is that of all its equivalent wavevectors together. The modes nearest Γ also stand for the longer waves that the mesh misses, so their shares, and those of the lowest frequencies, depend on the mesh. The four-phonon rates are sampled at random, so the lifetime and share of a mode that is scattered mostly that way can be far off.", "Tunnelling between branches is in the conductivity, and is left out of the shares of the heat and of the medians.", "An element's sites are numbered in the order in which the structure lists them.", "The heat capacity and the diffusivity too are the vibrations' alone.", "Wavevectors q are in the reciprocal axes of the conventional cell.", "The remaining notes are on the crystal's structure and ground state.", "In our tests on five chlorides and bromides, the gap in r²SCAN with a U was up to 1.5 eV too narrow. We have tested no fluoride, whose gap may be several eV too narrow.", "r²SCAN+U can choose the wrong magnetic order, or give one to a crystal that really has none."], "caution": "Some of these results are doubtful; see the notes after them.", "structure": {"cell": {"a": 4.015, "c": 21.018}, "sites": [["K", "2a", 0, 0, 0], ["K", "4e", 0, 0, 0.1845], ["Ni", "4e", 0, 0, 0.4038], ["F", "2b", 0, 0, 0.5], ["F", "4e", 0, 0, 0.3089], ["F", "8g", 0, 0.5, 0.095]], "relaxed_in": "r²SCAN+U (U = 2.4 eV on Ni)", "starting_structure": "a calculated one from the Materials Project"}, "values": {"conductivity_W_per_m_K": 2.7, "conductivity_by_axis_W_per_m_K": {"a": 3.3, "b": 3.3, "c": 1.6}, "isotopically_pure_conductivity_W_per_m_K": 2.8, "conductivity_in_100_nm_grains_W_per_m_K": 2.3, "conductivity_by_axis_within_one_100_nm_grain_W_per_m_K": {"a": 2.9, "b": 2.9, "c": 1.2}, "frequency_below_which_heat_is_carried_in_100_nm_grains_cm-1": {"50%": 84, "90%": 267}, "percent_of_heat_by_the_lowest_three_branches_in_100_nm_grains": 54, "lattice_thermal_diffusivity_mm2_per_s": 1.0, "isochoric_heat_capacity_MJ_per_m3_K": 2.62, "heat_carriers": {"median_free_path_nm": 11, "median_speed_km_per_s": 2.7, "median_lifetime_ps": 3.3, "percent_of_heat_capacity_that_carries_half_the_heat": 1.3}, "heat_carriers_along_the_best_direction": {"median_speed_km_per_s": 2.2, "median_lifetime_ps": 2.8, "percent_of_heat_capacity_that_carries_half_the_heat": 1.1}, "heat_carriers_along_the_worst_direction": {"median_speed_km_per_s": 2.1, "median_lifetime_ps": 8.9, "percent_of_heat_capacity_that_carries_half_the_heat": 0.13}, "frequency_below_which_heat_is_carried_cm-1": {"50%": 70, "90%": 249}, "percent_of_heat_by_frequency_cm-1": {"0 to 50": 35, "50 to 100": 33, "100 to 150": 10, "150 to 200": 8, "200 to 250": 6, "250 to 300": 4, "300 to 350": 1, "over 350": 5}, "percent_of_heat_by_branch": {"1": 21, "2": 20, "3": 19, "4": 7, "5": 3, "6": 2, "7 to 36": 28}, "modes_that_carry_the_most_heat": [{"branch": 3, "at": "q = (1/11, 0, 1/3)", "equivalent_wavevectors": 8, "frequency_cm-1": 49, "speed_km_per_s": 5.3, "lifetime_ps": 10, "percent_of_heat": 5.3}, {"branch": 3, "at": "q = (1/11, 0, 0)", "equivalent_wavevectors": 4, "frequency_cm-1": 45, "speed_km_per_s": 5.7, "lifetime_ps": 10, "percent_of_heat": 4.1}, {"branch": 1, "at": "q = (1/11, 0, 0)", "equivalent_wavevectors": 4, "frequency_cm-1": 19, "speed_km_per_s": 2.7, "lifetime_ps": 30, "percent_of_heat": 2.7}, {"branch": 3, "at": "q = (1/11, 1/11, 1/3)", "equivalent_wavevectors": 8, "frequency_cm-1": 62, "speed_km_per_s": 4.9, "lifetime_ps": 5.7, "percent_of_heat": 2.3}, {"branch": 2, "at": "q = (1/11, 0, 1/3)", "equivalent_wavevectors": 8, "frequency_cm-1": 30, "speed_km_per_s": 3.4, "lifetime_ps": 9.9, "percent_of_heat": 2.2}, {"branch": 1, "at": "q = (0, 0, 1/3)", "equivalent_wavevectors": 2, "frequency_cm-1": 13, "speed_km_per_s": 2.4, "lifetime_ps": 84, "percent_of_heat": 1.7}, {"branch": 2, "at": "q = (0, 0, 1/3)", "equivalent_wavevectors": 2, "frequency_cm-1": 13, "speed_km_per_s": 2.4, "lifetime_ps": 84, "percent_of_heat": 1.7}, {"branch": 3, "at": "q = (0, 0, 1/3)", "equivalent_wavevectors": 2, "frequency_cm-1": 30, "speed_km_per_s": 5.5, "lifetime_ps": 15, "percent_of_heat": 1.6}], "heat_capacity_weighted_anharmonic_linewidth_percent_of_frequency": 4.1, "that_linewidth_without_four_phonon_scattering_percent": 2.7, "cubic_forces_at_classical_thermal_displacements_percent_of_harmonic": 23, "four_phonon_percent_of_heat_carrying_phonons_scattering": 18, "tunnelling_percent_of_conductivity": 14}, "ground_state": {"method": "r²SCAN+U", "program": "dft", "energy_above_hull_meV_per_atom": 0, "magnetic_order": "antiferromagnetic"}, "notes_on_the_results": {"notes": ["The forces are those of the antiferromagnetic state that was calculated, at 0 K. Its spins then have less symmetry than the crystal, so the fit averages the force constants over their domains, and misses the harmonic forces by 0.5%. Heat that the spins carry is left out, and so is their scattering of phonons. That scattering would lower the lattice's part, above all where the spins are disordered. In our test at 300 K, MnF₂, MnO and MnTe, and NiO and Fe₂O₃ with a U, came out at 0.7 to 1.4 times their measured conductivities, but Cr₂O₃ at 3.4 times.", "The conductivity would be 25% higher without four-phonon scattering, and unchanged in the relaxation-time approximation.", "Our own correction for the longest sound waves, which phono3py's mesh samples poorly, gives 9% of the conductivity.", "The grains' walls are taken to scatter every phonon. The conductivity in grains includes 0.39 W/(m K) of tunnelling, which was calculated again with the walls' scattering added to the modes' widths. The values by axis within one grain include tunnelling.", "Tunnelling isn't calculated again for the mean values without four-phonon scattering and with one isotope of each element, but is held at 0.39 W/(m K).", "By the fitted force constants, the lowest optical mode at Γ is 69 cm⁻¹, moving the atoms mostly perpendicular to c, with 35% of its kinetic energy on F (22% on F3 and 13% on F2), 34% on K (34% on K2) and 31% on Ni; and the lowest mode of the waves that double the cell, at the zone-boundary point q = (0, 0, 1), is 30 cm⁻¹, moving the atoms mostly perpendicular to c, with 37% of its kinetic energy on F (22% on F3), 35% on Ni and 28% on K (15% on K2 and 14% on K1). Under 40 cm⁻¹ the fit can be off by tens of cm⁻¹, and can hide a weak instability. A mode can be low because its atoms are heavy, so these shares needn't show which atom is held most loosely.", "At 300 K its phonons are strongly damped. Heat then also shifts their frequencies, which is left out, and can change the value by a third or more.", "A separate calculation of its harmonic spectrum, by frozen waves, found no imaginary mode at its own wavevectors."]}, "run_times": {"this_property": ["Drawing of randomly displaced supercells: 2 s on 4 vCPUs (AMD EPYC).", "r²SCAN+U single point, 44 runs (spin-polarised): from 13 s (72 atoms, 2 k-points) to 79 s (120 atoms, 6 k-points) on 16 vCPUs (AMD EPYC), summing to 28 min.", "PBEsol+U single point (24 atoms, 32 k-points, spin-polarised): 16 s on 4 vCPUs (AMD EPYC).", "PBEsol+U single point (24 atoms, 160 k-points, spin-polarised): 16 s on 16 vCPUs (AMD EPYC).", "PBEsol+U relaxation (24 atoms, 32 k-points, spin-polarised, 5 steps): 12 s on 16 vCPUs (AMD EPYC).", "PBEsol+U single point with band energies, 3 runs (24 atoms, 160 k-points, spin-polarised): from 20 s (bands at 15 k-points) to 27 s (bands at 64 k-points) on 16 vCPUs (AMD EPYC), summing to 68 s.", "PBEsol+U DFPT permittivity and Born charges with their ground state (24 atoms, 36 k-points, spin-polarised): 3.0 min on 16 vCPUs (AMD EPYC).", "phono3py and FourPhonon, phonon Boltzmann transport with three-phonon scattering and randomly sampled four-phonon processes, after a fit of force constants to given forces (12 atoms, 726 three-phonon q-points): 4.2 min on 16 vCPUs (Intel Xeon).", "Together these used 9.7 vCPU-hours."]}}